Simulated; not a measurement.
{"formula": "NiSnO3", "space_group": "R3c", "property": "relaxed structure and formation energy", "method": {"name": "r²SCAN+U (U = 2.4 eV on Ni)", "program": "dft", "known_error": "On oxides and halides with a U in our tests, it missed measured formation enthalpies by 0.03 eV per atom and volumes by 1% on average. Its competing phases and elements may have used one too. Put on one zero, their energies agreed within 0.13 meV per atom in nine of ten, but about one magnetic run in fifty ended in another state."}, "notes": ["A learned potential took the relaxation's first steps, and DFT finished it. No distortion of lower symmetry was looked for, except any that an order of spins or orbitals brings, so the crystal may be unstable against one.", "The values with spin–orbit coupling rest on a further run, with no atom moved and the spins started along c. All the others leave it out.", "The hull is built from a list of measured and predicted phases of these elements, in the same method. Most of those were relaxed by a learned potential and then loosely by DFT, which in a few left the potential's cell as it was.", "The energies of the metals with a U, and of O₂, F₂ and Cl₂, each have a shift that is fitted to measured formation enthalpies.", "The formation energy is relative to Ni's fitted energy, grey Sn and O₂'s fitted energy.", "In our tests on oxides of divalent Mn or Ni, the gap in r²SCAN with a U was mostly too narrow, by up to 1.8 eV.", "r²SCAN+U can choose the wrong magnetic order, or give one to a crystal that really has none."], "caution": "Some of these results are doubtful; see the notes after them.", "values": {"formation_energy_eV_per_atom": -1.652, "energy_above_hull_meV_per_atom": 22, "band_gap_eV": 2.05, "gap_is_direct": false, "least_direct_gap_eV": 2.13, "density_g_per_cm3": 6.79, "volume_Å3_per_atom": 11.03, "magnetic_order": "antiferromagnetic", "kind_of_order_is_decided_in_this_method": true, "net_moment_μB_per_formula_unit": 0.0, "formation_energy_with_spin_orbit_eV_per_atom": -1.647, "band_gap_with_spin_orbit_eV": 2.04, "dimensions_of_bonding": 3, "is_polar": true, "nearest_neighbours_Å": {"Sn–O": 2.03, "Ni–O": 2.05}, "neighbours": {"Ni": "6 O (3 at 2.05 and 3 at 2.13 Å) [NiO₆ octahedron, angles 80 to 102°]", "Sn": "6 O (3 at 2.03 and 3 at 2.13 Å) [SnO₆ octahedron, angles 80 to 102°]", "O": "2 Sn at 2.03 and 2.13 Å and 2 Ni at 2.05 and 2.13 Å"}, "shortest_distances_of_other_pairs_Å": {"Ni–Sn": 2.87, "Ni–Ni": 3.81, "Sn–Sn": 3.81}, "lowest_mixture_of_other_formulas": [{"formula": "SnO2", "space_group": "P4_2/mnm", "share_of_atoms": 0.6, "formation_energy_eV_per_atom": -1.968, "structure_is_from": "the Materials Project"}, {"formula": "NiO", "space_group": "Fm-3m", "share_of_atoms": 0.4, "formation_energy_eV_per_atom": -1.234, "structure_is_from": "the Materials Project"}], "energy_above_that_mixture_meV_per_atom": 22}, "structure": {"cell": {"a": 5.221, "c": 14.012}, "sites": [["Ni", "6a", 0, 0, 0], ["Sn", "6a", 0, 0, 0.2048], ["O", "18b", 0.0332, 0.3647, 0.2691]], "relaxed_in": "r²SCAN+U (U = 2.4 eV on Ni)", "before_relaxation": {"source": "a calculated one from the Alexandria database", "space_group": "R3c", "cell": {"a": 5.284, "c": 14.155}, "sites": [["Ni", "6a", 0, 0, 0], ["Sn", "6a", 0, 0, 0.206], ["O", "18b", 0.0328, 0.3658, 0.2696]]}}, "notes_on_the_results": {"notes": ["Through its 6 O, Ni shares a face with 1 Sn, edges with 3 Sn, and corners with 6 Ni (Ni–O–Ni 132°) and 3 Sn. Through its 6 O, Sn shares a face with 1 Ni, edges with 3 Ni, and corners with 3 Ni and 6 Sn (Sn–O–Sn 133°).", "Learned potentials relaxed some other structures of this formula and put them higher, and DFT didn't calculate them, so one may still be lower. The nearest is in space group R-3, and is estimated to lie about 50 meV per atom higher.", "The relaxed crystal is itself among the listed phases, one built by analogy with a form of PbNiO₃.", "Occupations of the d shells' natural orbitals, out of 1 for each spin, with U = 2.4 eV on Ni: Ni, majority 1.00 × 5 and minority 1.00 × 3, 0.15 × 2.", "The band gap is indirect, from a point near k = (0.38, 0.13, 0.36) to Γ. The least direct gap lies at Γ. Here k is in the reciprocal axes of the conventional cell."]}, "run_times": {"relaxation_and_ground_state": ["The learned potential PET-OMat, first guess at the structure, which DFT may not use (10 atoms): 7 s on 4 vCPUs (Intel Xeon).", "r²SCAN+U single point, 11 runs: from 7 s (10 atoms, 108 k-points, light settings) to 37 s (10 atoms, 7×7×7 k-mesh, spin-polarised) on 4 vCPUs (AMD EPYC), summing to 3.0 min.", "r²SCAN+U single point (20 atoms, 64 k-points, spin-polarised, light settings): 11 s on 16 vCPUs (AMD EPYC).", "r²SCAN+U relaxation (10 atoms, 108 k-points, spin-polarised, 5 steps): 17 s on 4 vCPUs (AMD EPYC).", "r²SCAN+U relaxation (10 atoms, 108 k-points, spin-polarised, 5 steps): 6 s on 16 vCPUs (AMD EPYC).", "r²SCAN+U single point with band energies, 3 runs (10 atoms, 7×7×7 k-mesh, spin-polarised): from 8 s (bands at 15 k-points) to 12 s (bands at 91 k-points) on 16 vCPUs (AMD EPYC), summing to 30 s.", "r²SCAN+U single point with band energies (10 atoms, 4×4×4 k-mesh, bands at 14 k-points, spin-polarised): 14 s on 4 vCPUs (AMD EPYC).", "r²SCAN+U+SOC single point with band energies (10 atoms, 4×4×4 k-mesh, bands at 14 k-points): 2.1 min on 4 vCPUs (AMD EPYC).", "Together these used 35 vCPU-minutes."]}}